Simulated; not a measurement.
{"formula": "Mn2Co2Ir2GaAl", "space_group": "P-4m2", "property": "Mössbauer parameters", "of": {"nucleus": "193Ir"}, "method": {"name": "r²SCAN", "program": "dft", "known_error": "These runs use the DFT code's usual PAW data, as the ground state did."}, "notes": ["The hyperfine field rests on the calculated magnetic order, leaves out its orbital and dipolar parts, which can be as large, and isn't given as a value. It has hardly been tested at this nucleus, and may be several times off.", "Spin–orbit coupling is left out, which can move the gradients at and beside Ir. In our tests it moved some heavy elements' by next to nothing, and Bi's in Bi₂Se₃ by over half.", "The gradients are those of the magnetic state, whose order, uneven filling of the orbitals or slight distortion can give a site a gradient or an asymmetry that the structure's symmetry forbids.", "A range runs over a site's atoms, which the magnetic state makes differ.", "The remaining notes are on the crystal's structure and ground state.", "r²SCAN puts the magnetic metals Cr, Fe and Co too low in energy beside many of their compounds, so one that has been made can seem unstable, most of all where that element is among its competing phases.", "r²SCAN can give a metal moments that are too large, or that the real one lacks, and can choose the wrong order."], "caution": "The crystal's structure or ground state is in some doubt; see the notes after the results.", "structure": {"cell": {"a": 4.194, "c": 5.942}, "sites": [["Mn", "1a", 0, 0, 0], ["Mn", "1c", 0.5, 0.5, 0.5], ["Co", "2g", 0, 0.5, 0.2504], ["Ir", "2g", 0, 0.5, 0.7473], ["Ga", "1b", 0.5, 0.5, 0], ["Al", "1d", 0, 0, 0.5]], "relaxed_in": "r²SCAN", "starting_structure": "a calculated one from the Open Quantum Materials Database"}, "values": {"sites": {"Ir": {"isomer_shift_mm_per_s": {"from": 0.52, "to": 0.55}, "quadrupole_splitting_mm_per_s": {"from": 0.55, "to": 0.66}, "Vzz_1e21_V_per_m2": {"from": 3.57, "to": 4.25}, "asymmetry": {"from": 0.11, "to": 0.14}, "contact_hyperfine_field_T": null}}}, "ground_state": {"method": "r²SCAN", "program": "dft", "energy_above_hull_meV_per_atom": 11, "magnetic_order": "antiferromagnetic"}, "notes_on_the_results": {"notes": ["The parameters are for atoms at rest. Velocities are for the γ ray of 73 keV. The splitting has the sign of eQVzz, for the ground level's tabulated quadrupole moment Q of +751 mb (Stone, IAEA, INDC(NDS)-0833, 2021).", "At Ir the calculation gives a contact hyperfine field of size 24.0 to 36.2 T.", "By Löwdin's projections in the DFT code, Ir's d orbitals hold 8.19 electrons, and dxy + dx²−y² − (dxz + dyz)/2 − dz² is +0.08, with z along the axis of Vzz. These counts move charge from anions to cations, so they compare only between sites with like neighbours, and to about 0.03 electron. A positive imbalance makes Vzz more positive, but uneven p orbitals, which aren't counted, often outweigh it.", "The isomer shift is against Ir metal, from the density at the nucleus by a straight line that is fitted to the measured shifts of 7 sites. So few sites make the known error itself unsure, and five of them are complex ions, which we calculated in salts of our own choice.", "The remaining notes are on the crystal's structure and ground state.", "In its magnetic order, a distortion strains the crystal by up to 0.4% and shifts atoms by up to 0.03 Å, which is averaged out in the structure that is given."]}, "run_times": {"this_property": ["r²SCAN single point with electric field gradients (16 atoms, 960 k-points, spin-polarised): 4.6 min on 16 vCPUs (Intel Xeon).", "r²SCAN single point with electric field gradients on a coarser k-mesh as a check (16 atoms, 420 k-points, spin-polarised): 59 s on 16 vCPUs (Intel Xeon).", "r²SCAN single point (16 atoms, 420 k-points, spin-polarised): 1.8 min on 16 vCPUs (AMD EPYC).", "Together these used 2.0 vCPU-hours."]}}